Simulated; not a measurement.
{"material": "monolayer Bi₂Se₃ on Ru(10-10)", "family": "contacts to monolayer semiconductors", "design": {"channel": "Bi2Se3", "contact": "Ru", "face": "(10-10)"}, "system": "monolayer Bi₂Se₃ on Ru(10-10)", "channel": "Bi₂Se₃", "contact": "Ru", "contact_structure": "hcp", "contact_face": "(10-10)", "method": "One unstrained sheet on a slab of the contact, relaxed in r²SCAN+rVV10 by our DFT code, with 0.1 eV of Gaussian smearing, from a structure that the learned potential PET-MAD had chosen and relaxed. The Fermi level and the electrostatic potential are from r²SCAN+rVV10 single points in our DFT code. The work of separation is from r²SCAN+rVV10 single points on the whole and its two parts, in our DFT code. The free sheet's HSE06 band edges, from our DFT code, with spin–orbit shifts from HSE06 runs with and without the coupling in our DFT code, are placed by the electrostatic potential at the sheet's innermost atoms. The values are the cells' weighted mean. The check against measurements used spin–orbit shifts from r²SCAN+rVV10 in VASP, and wasn't repeated with the shifts that are used here.", "check_against_measurements": {"summary": "Against published spectra of 18 monolayers on clean conductors (such as those of Bruix et al.), hole barriers were 0.20 eV off (root mean square, and 0.64 at worst), and the change from one channel to another 0.13 eV off, while three monolayer transistors' electron barriers (Xing et al. and Liu et al.) were 0.16 to 0.63 eV under the calculated ones. The change from one contact to another is much less sure: in those spectra it was 0.23 eV off, no better than predicting no change (0.20), and in devices, mostly of thicker flakes that were calculated as one sheet, it was 0.34 eV off against 0.42, a gain that rests on one laboratory's series, with only 5 of 14 large calculated changes measured at half their size or more. One more measured contact gave no result, as its relaxation didn't settle. A later comparison, with one spectrum each of MoSSe, WSSe, PtTe₂, phosphorene, arsenene and PbI₂ (such as that of Sakano et al.), was worse: their hole barriers were 0.38 eV off (0.73 for phosphorene), and a change of channel 0.41 eV, against 0.73 for predicting none. Beyond those, only the dichalcogenides of Mo and W, PtSe₂, InSe and GaSe were compared. The other properties, the metallic compounds and most of the other contacts weren't.", "properties": {"electron barrier": {"bar": "missed, with an error of 0.23 eV in a change of contact in spectra, against 0.20 for predicting no change, though it met the bar in devices and, over all the spectra, for a change of channel", "least_change_taken_as_resolved": "0.45 eV"}, "hole barrier": {"bar": "missed, with an error of 0.23 eV in a change of contact in spectra, against 0.20 for predicting no change, though it met the bar in devices and, over all the spectra, for a change of channel", "least_change_taken_as_resolved": "0.45 eV"}}, "failed": {"a barrier's change between two contacts, against spectra": "an error in a change of 0.23 eV, against a bar of 0.40 and 0.20 for predicting no change, though it beat that against devices"}}, "limits": "This is an ideal, clean and static contact to an undoped sheet, unlike a metal that is evaporated straight onto one. The free sheet's edges are moved rigidly, which leaves out the contact's screening of the gap and the mixing of their states. Barriers read from transistors can be far lower. Only pure Fe, Co and Ni have spin, and no charge density wave is looked for, though a contact's free top layer can relax into one. The sheet can shift one thin slab's work function by up to about 0.3 eV.", "caution": "Some of these results are doubtful; see the notes after them.", "definitions": "The electron barrier is the sheet's conduction edge less the Fermi level, and the hole barrier the Fermi level less its valence edge. The spacing is between the two facing planes of atoms. The work of separation parts the two without letting either relax.", "free_sheet": {"structure": "quintuple layer", "lattice_A": [4.129, 4.129], "ionisation_energy_eV": 6.283, "electron_affinity_eV": 5.511}, "values": {"electron_barrier_eV": -0.566, "hole_barrier_eV": 1.338, "work_function_of_slab_underside_eV": 4.876, "vacuum_level_change_on_adding_sheet_eV": 0.271, "rigid_work_of_separation_J_per_m2": 4.235, "spacing_between_outer_planes_A": 1.667}, "cells": [{"contact_thickness": "8 planes", "contact_strains": [-0.0053, -0.0289], "area_A2": 88.61, "weight": 0.5, "values": {"electron_barrier_eV": -0.667, "hole_barrier_eV": 1.438, "work_function_of_slab_underside_eV": 4.867, "vacuum_level_change_on_adding_sheet_eV": 0.15, "rigid_work_of_separation_J_per_m2": 4.018, "spacing_between_outer_planes_A": 1.688}, "largest_force_eV_per_A": 0.021, "structure_from_learned_potential": {"cell_A": [[4.129, 0.0, 0.0], [0.0, 21.457, 0.0], [0.0, 0.0, 31.524]], "symbols": ["Bi", "Bi", "Se", "Se", "Se", "Bi", "Bi", "Se", "Se", "Se", "Bi", "Bi", "Se", "Se", "Se", "Bi", "Bi", "Se", "Se", "Se", "Bi", "Bi", "Se", "Se", "Se", "Bi", "Bi", "Se", "Se", "Se", "Ru", "Ru", "Ru", "Ru", "Ru", "Ru", "Ru", "Ru", "Ru", "Ru", "Ru", "Ru", "Ru", "Ru", "Ru", "Ru", "Ru", "Ru", "Ru", "Ru", "Ru", "Ru", "Ru", "Ru", "Ru", "Ru", "Ru", "Ru", "Ru", "Ru", "Ru", "Ru", "Ru", "Ru", "Ru", "Ru", "Ru", "Ru", "Ru", "Ru", "Ru", "Ru", "Ru", "Ru", "Ru", "Ru", "Ru", "Ru", "Ru", "Ru", "Ru", "Ru", "Ru", "Ru", "Ru", "Ru", "Ru", "Ru", "Ru", "Ru", "Ru", "Ru", "Ru", "Ru"], "positions_A": [[3.759, 11.477, 22.245], [5.698, 12.854, 18.964], [3.724, 14.036, 20.583], [3.618, 12.153, 16.888], [5.832, 12.449, 23.887], [5.779, 15.17, 22.664], [6.325, 17.491, 16.618], [5.796, 17.59, 21.089], [5.494, 14.741, 16.32], [7.859, 16.137, 24.331], [3.704, 18.62, 22.869], [5.661, 20.066, 19.067], [3.813, 21.094, 21.011], [3.73, 20.164, 16.932], [5.788, 20.045, 24.524], [5.776, 22.274, 23.054], [7.092, 22.769, 18.8], [5.726, 24.566, 20.43], [5.616, 22.867, 16.227], [7.878, 23.786, 24.295], [3.664, 25.856, 22.332], [5.784, 26.781, 18.599], [3.77, 28.174, 20.155], [3.755, 25.668, 16.885], [5.784, 27.168, 23.763], [5.791, 29.436, 22.125], [8.057, 30.808, 17.364], [5.846, 31.825, 20.053], [6.087, 28.807, 16.295], [7.88, 30.453, 23.73], [0.05, -0.03, 14.83], [0.023, 2.75, 14.832], [0.007, 5.34, 14.705], [-0.005, 8.032, 14.873], [-0.019, 10.708, 14.897], [0.005, 13.368, 14.787], [-0.009, 16.115, 14.806], [0.029, 18.792, 14.847], [2.082, 20.105, 13.949], [2.095, 1.35, 13.928], [2.062, 4.036, 13.933], [2.066, 6.696, 13.926], [2.054, 9.422, 13.955], [2.054, 12.024, 13.954], [2.075, 14.739, 13.969], [2.065, 17.452, 13.909], [0.0, 20.116, 12.429], [0.0, 1.341, 12.429], [0.0, 4.023, 12.429], [0.0, 6.705, 12.429], [0.0, 9.388, 12.429], [0.0, 12.07, 12.429], [0.0, 14.752, 12.429], [0.0, 17.434, 12.429], [2.065, 18.775, 11.641], [2.065, 21.457, 11.641], [2.065, 2.682, 11.641], [2.065, 5.364, 11.641], [2.065, 8.046, 11.641], [2.065, 10.729, 11.641], [2.065, 13.411, 11.641], [2.065, 16.093, 11.641], [0.0, 18.775, 10.055], [0.0, 21.457, 10.055], [0.0, 2.682, 10.055], [0.0, 5.364, 10.055], [0.0, 8.046, 10.055], [0.0, 10.729, 10.055], [0.0, 13.411, 10.055], [0.0, 16.093, 10.055], [2.065, 17.434, 9.25], [2.065, 20.116, 9.25], [2.065, 1.341, 9.25], [2.065, 4.023, 9.25], [2.065, 6.705, 9.25], [2.065, 9.388, 9.25], [2.065, 12.07, 9.25], [2.065, 14.752, 9.25], [0.0, 17.434, 7.717], [0.0, 20.116, 7.717], [0.0, 1.341, 7.717], [0.0, 4.023, 7.717], [0.0, 6.705, 7.717], [0.0, 9.388, 7.717], [0.0, 12.07, 7.717], [0.0, 14.752, 7.717], [2.065, 16.093, 7.0], [2.065, 18.775, 7.0], [2.065, 21.457, 7.0], [2.065, 2.682, 7.0], [2.065, 5.364, 7.0], [2.065, 8.046, 7.0], [2.065, 10.729, 7.0], [2.065, 13.411, 7.0]]}, "structure_after_dft": {"cell_A": [[4.129, 0.0, 0.0], [0.0, 21.457, 0.0], [0.0, 0.0, 31.524]], "symbols": ["Bi", "Bi", "Se", "Se", "Se", "Bi", "Bi", "Se", "Se", "Se", "Bi", "Bi", "Se", "Se", "Se", "Bi", "Bi", "Se", "Se", "Se", "Bi", "Bi", "Se", "Se", "Se", "Bi", "Bi", "Se", "Se", "Se", "Ru", "Ru", "Ru", "Ru", "Ru", "Ru", "Ru", "Ru", "Ru", "Ru", "Ru", "Ru", "Ru", "Ru", "Ru", "Ru", "Ru", "Ru", "Ru", "Ru", "Ru", "Ru", "Ru", "Ru", "Ru", "Ru", "Ru", "Ru", "Ru", "Ru", "Ru", "Ru", "Ru", "Ru", "Ru", "Ru", "Ru", "Ru", "Ru", "Ru", "Ru", "Ru", "Ru", "Ru", "Ru", "Ru", "Ru", "Ru", "Ru", "Ru", "Ru", "Ru", "Ru", "Ru", "Ru", "Ru", "Ru", "Ru", "Ru", "Ru", "Ru", "Ru", "Ru", "Ru"], "positions_A": [[3.528, 11.612, 22.476], [5.456, 12.888, 19.126], [3.422, 14.187, 20.492], [2.848, 12.034, 16.366], [5.618, 12.666, 24.115], [5.536, 15.247, 22.761], [6.255, 17.5, 16.589], [5.603, 17.624, 21.056], [5.364, 14.702, 16.382], [7.6, 16.254, 24.357], [3.504, 18.696, 22.799], [5.592, 20.137, 19.012], [3.725, 21.132, 21.024], [3.627, 20.164, 16.909], [5.624, 20.094, 24.463], [5.684, 22.358, 23.014], [7.118, 22.845, 18.874], [5.588, 24.583, 20.407], [5.601, 22.886, 16.225], [7.795, 23.818, 24.301], [3.513, 25.914, 22.313], [5.606, 26.835, 18.512], [3.567, 28.176, 20.235], [3.585, 25.623, 16.881], [5.626, 27.192, 23.78], [5.615, 29.469, 22.144], [8.632, 31.066, 17.24], [5.647, 32.023, 20.463], [6.188, 28.86, 16.301], [7.688, 30.56, 23.762], [0.024, -0.011, 14.846], [-0.006, 2.744, 14.822], [0.008, 5.342, 14.763], [-0.01, 8.017, 14.908], [0.0, 10.688, 14.784], [-0.017, 13.388, 14.768], [-0.024, 16.146, 14.844], [0.034, 18.798, 14.847], [2.079, 20.118, 13.953], [2.082, 1.351, 13.923], [2.05, 4.054, 13.948], [2.06, 6.696, 13.934], [2.065, 9.376, 13.955], [2.055, 12.043, 13.985], [2.058, 14.764, 14.002], [2.062, 17.441, 13.898], [0.0, 20.116, 12.436], [0.0, 1.341, 12.436], [0.0, 4.023, 12.436], [0.0, 6.705, 12.436], [0.0, 9.388, 12.436], [0.0, 12.07, 12.436], [0.0, 14.752, 12.436], [0.0, 17.434, 12.436], [2.065, 18.775, 11.651], [2.065, 21.457, 11.651], [2.065, 2.682, 11.651], [2.065, 5.364, 11.651], [2.065, 8.046, 11.651], [2.065, 10.729, 11.651], [2.065, 13.411, 11.651], [2.065, 16.093, 11.651], [0.0, 18.775, 10.058], [0.0, 21.457, 10.058], [0.0, 2.682, 10.058], [0.0, 5.364, 10.058], [0.0, 8.046, 10.058], [0.0, 10.729, 10.058], [0.0, 13.411, 10.058], [0.0, 16.093, 10.058], [2.065, 17.434, 9.252], [2.065, 20.116, 9.252], [2.065, 1.341, 9.252], [2.065, 4.023, 9.252], [2.065, 6.705, 9.252], [2.065, 9.388, 9.252], [2.065, 12.07, 9.252], [2.065, 14.752, 9.252], [0.0, 17.434, 7.714], [0.0, 20.116, 7.714], [0.0, 1.341, 7.714], [0.0, 4.023, 7.714], [0.0, 6.705, 7.714], [0.0, 9.388, 7.714], [0.0, 12.07, 7.714], [0.0, 14.752, 7.714], [2.065, 16.093, 6.964], [2.065, 18.775, 6.964], [2.065, 21.457, 6.964], [2.065, 2.682, 6.964], [2.065, 5.364, 6.964], [2.065, 8.046, 6.964], [2.065, 10.729, 6.964], [2.065, 13.411, 6.964]]}}, {"contact_thickness": "10 planes", "contact_strains": [-0.0053, -0.0289], "area_A2": 88.61, "weight": 0.5, "values": {"electron_barrier_eV": -0.466, "hole_barrier_eV": 1.238, "work_function_of_slab_underside_eV": 4.886, "vacuum_level_change_on_adding_sheet_eV": 0.393, "rigid_work_of_separation_J_per_m2": 4.453, "spacing_between_outer_planes_A": 1.646}, "largest_force_eV_per_A": 0.033, "structure_from_learned_potential": {"cell_A": [[4.129, 0.0, 0.0], [0.0, 21.457, 0.0], [0.0, 0.0, 34.38]], "symbols": ["Bi", "Bi", "Se", "Se", "Se", "Bi", "Bi", "Se", "Se", "Se", "Bi", "Bi", "Se", "Se", "Se", "Bi", "Bi", "Se", "Se", "Se", "Bi", "Bi", "Se", "Se", "Se", "Bi", "Bi", "Se", "Se", "Se", "Ru", "Ru", "Ru", "Ru", "Ru", "Ru", "Ru", "Ru", "Ru", "Ru", "Ru", "Ru", "Ru", "Ru", "Ru", "Ru", "Ru", "Ru", "Ru", "Ru", "Ru", "Ru", "Ru", "Ru", "Ru", "Ru", "Ru", "Ru", "Ru", "Ru", "Ru", "Ru", "Ru", "Ru", "Ru", "Ru", "Ru", "Ru", "Ru", "Ru", "Ru", "Ru", "Ru", "Ru", "Ru", "Ru", "Ru", "Ru", "Ru", "Ru", "Ru", "Ru", "Ru", "Ru", "Ru", "Ru", "Ru", "Ru", "Ru", "Ru", "Ru", "Ru", "Ru", "Ru", "Ru", "Ru", "Ru", "Ru", "Ru", "Ru", "Ru", "Ru", "Ru", "Ru", "Ru", "Ru", "Ru", "Ru", "Ru", "Ru"], "positions_A": [[3.486, 14.197, 23.757], [5.574, 14.64, 19.167], [3.524, 16.414, 21.618], [2.912, 12.06, 18.751], [5.532, 15.587, 25.011], [5.532, 17.708, 23.2], [7.623, 19.932, 19.468], [5.518, 20.791, 22.23], [5.537, 17.571, 18.684], [7.641, 18.606, 25.153], [3.477, 21.246, 24.567], [5.469, 23.323, 21.387], [3.559, 24.414, 23.207], [3.525, 22.883, 19.24], [5.53, 21.957, 26.417], [5.558, 24.742, 25.738], [7.575, 26.467, 21.131], [5.643, 27.533, 24.623], [5.488, 25.471, 18.65], [7.653, 25.651, 27.357], [3.59, 28.803, 26.256], [5.506, 28.463, 22.126], [3.531, 30.519, 23.84], [2.907, 28.187, 18.734], [5.623, 30.533, 27.38], [5.595, 32.255, 25.232], [7.575, 31.944, 21.32], [5.467, 33.645, 22.119], [5.298, 30.851, 18.806], [7.659, 34.026, 26.108], [-0.016, -0.037, 17.26], [0.013, 2.622, 17.193], [0.018, 5.35, 17.122], [0.015, 8.047, 17.129], [0.009, 10.73, 17.117], [-0.003, 13.448, 17.146], [-0.001, 16.098, 17.203], [0.016, 18.787, 17.081], [2.059, 20.145, 16.334], [2.058, 1.283, 16.33], [2.08, 3.981, 16.334], [2.074, 6.694, 16.356], [2.073, 9.387, 16.352], [2.058, 12.082, 16.352], [2.065, 14.777, 16.342], [2.086, 17.424, 16.32], [0.0, 20.116, 14.8], [0.0, 1.341, 14.8], [0.0, 4.023, 14.8], [0.0, 6.705, 14.8], [0.0, 9.388, 14.8], [0.0, 12.07, 14.8], [0.0, 14.752, 14.8], [0.0, 17.434, 14.8], [2.065, 18.775, 14.017], [2.065, 21.457, 14.017], [2.065, 2.682, 14.017], [2.065, 5.364, 14.017], [2.065, 8.046, 14.017], [2.065, 10.729, 14.017], [2.065, 13.411, 14.017], [2.065, 16.093, 14.017], [0.0, 18.775, 12.438], [0.0, 21.457, 12.438], [0.0, 2.682, 12.438], [0.0, 5.364, 12.438], [0.0, 8.046, 12.438], [0.0, 10.729, 12.438], [0.0, 13.411, 12.438], [0.0, 16.093, 12.438], [2.065, 17.434, 11.634], [2.065, 20.116, 11.634], [2.065, 1.341, 11.634], [2.065, 4.023, 11.634], [2.065, 6.705, 11.634], [2.065, 9.388, 11.634], [2.065, 12.07, 11.634], [2.065, 14.752, 11.634], [0.0, 17.434, 10.052], [0.0, 20.116, 10.052], [0.0, 1.341, 10.052], [0.0, 4.023, 10.052], [0.0, 6.705, 10.052], [0.0, 9.388, 10.052], [0.0, 12.07, 10.052], [0.0, 14.752, 10.052], [2.065, 16.093, 9.254], [2.065, 18.775, 9.254], [2.065, 21.457, 9.254], [2.065, 2.682, 9.254], [2.065, 5.364, 9.254], [2.065, 8.046, 9.254], [2.065, 10.729, 9.254], [2.065, 13.411, 9.254], [0.0, 16.093, 7.719], [0.0, 18.775, 7.719], [0.0, 21.457, 7.719], [0.0, 2.682, 7.719], [0.0, 5.364, 7.719], [0.0, 8.046, 7.719], [0.0, 10.729, 7.719], [0.0, 13.411, 7.719], [2.065, 14.752, 7.0], [2.065, 17.434, 7.0], [2.065, 20.116, 7.0], [2.065, 1.341, 7.0], [2.065, 4.023, 7.0], [2.065, 6.705, 7.0], [2.065, 9.388, 7.0], [2.065, 12.07, 7.0]]}, "structure_after_dft": {"cell_A": [[4.129, 0.0, 0.0], [0.0, 21.457, 0.0], [0.0, 0.0, 34.38]], "symbols": ["Bi", "Bi", "Se", "Se", "Se", "Bi", "Bi", "Se", "Se", "Se", "Bi", "Bi", "Se", "Se", "Se", "Bi", "Bi", "Se", "Se", "Se", "Bi", "Bi", "Se", "Se", "Se", "Bi", "Bi", "Se", "Se", "Se", "Ru", "Ru", "Ru", "Ru", "Ru", "Ru", "Ru", "Ru", "Ru", "Ru", "Ru", "Ru", "Ru", "Ru", "Ru", "Ru", "Ru", "Ru", "Ru", "Ru", "Ru", "Ru", "Ru", "Ru", "Ru", "Ru", "Ru", "Ru", "Ru", "Ru", "Ru", "Ru", "Ru", "Ru", "Ru", "Ru", "Ru", "Ru", "Ru", "Ru", "Ru", "Ru", "Ru", "Ru", "Ru", "Ru", "Ru", "Ru", "Ru", "Ru", "Ru", "Ru", "Ru", "Ru", "Ru", "Ru", "Ru", "Ru", "Ru", "Ru", "Ru", "Ru", "Ru", "Ru", "Ru", "Ru", "Ru", "Ru", "Ru", "Ru", "Ru", "Ru", "Ru", "Ru", "Ru", "Ru", "Ru", "Ru", "Ru", "Ru"], "positions_A": [[3.517, 14.321, 23.804], [6.07, 14.683, 19.025], [3.539, 16.397, 21.852], [2.945, 11.994, 18.765], [5.572, 15.598, 25.169], [5.578, 17.772, 23.412], [6.191, 20.335, 18.965], [5.444, 20.814, 22.414], [5.436, 17.494, 18.72], [7.651, 18.678, 25.317], [3.456, 21.312, 24.643], [5.473, 23.298, 21.466], [3.538, 24.368, 23.313], [3.534, 22.855, 19.264], [5.489, 22.034, 26.508], [5.542, 24.788, 25.817], [7.637, 26.389, 21.196], [5.561, 27.474, 24.48], [5.509, 25.451, 18.629], [7.639, 25.816, 27.398], [3.504, 28.776, 26.115], [5.572, 28.463, 21.989], [3.516, 30.486, 23.739], [2.898, 28.184, 18.749], [5.563, 30.452, 27.3], [5.568, 32.261, 25.218], [7.64, 32.045, 21.427], [5.535, 33.71, 22.211], [5.368, 30.85, 18.761], [7.641, 33.934, 26.149], [0.042, -0.002, 17.212], [0.005, 2.636, 17.174], [0.004, 5.345, 17.144], [0.015, 8.046, 17.151], [0.031, 10.724, 17.116], [0.021, 13.46, 17.19], [-0.054, 16.075, 17.191], [-0.067, 18.814, 17.172], [2.055, 20.118, 16.25], [2.066, 1.323, 16.308], [2.081, 4.003, 16.308], [2.059, 6.701, 16.336], [2.088, 9.38, 16.347], [2.074, 12.081, 16.35], [2.062, 14.76, 16.277], [2.027, 17.44, 16.353], [0.0, 20.116, 14.797], [0.0, 1.341, 14.797], [0.0, 4.023, 14.797], [0.0, 6.705, 14.797], [0.0, 9.388, 14.797], [0.0, 12.07, 14.797], [0.0, 14.752, 14.797], [0.0, 17.434, 14.797], [2.065, 18.775, 14.008], [2.065, 21.457, 14.008], [2.065, 2.682, 14.008], [2.065, 5.364, 14.008], [2.065, 8.046, 14.008], [2.065, 10.729, 14.008], [2.065, 13.411, 14.008], [2.065, 16.093, 14.008], [0.0, 18.775, 12.429], [0.0, 21.457, 12.429], [0.0, 2.682, 12.429], [0.0, 5.364, 12.429], [0.0, 8.046, 12.429], [0.0, 10.729, 12.429], [0.0, 13.411, 12.429], [0.0, 16.093, 12.429], [2.065, 17.434, 11.635], [2.065, 20.116, 11.635], [2.065, 1.341, 11.635], [2.065, 4.023, 11.635], [2.065, 6.705, 11.635], [2.065, 9.388, 11.635], [2.065, 12.07, 11.635], [2.065, 14.752, 11.635], [0.0, 17.434, 10.054], [0.0, 20.116, 10.054], [0.0, 1.341, 10.054], [0.0, 4.023, 10.054], [0.0, 6.705, 10.054], [0.0, 9.388, 10.054], [0.0, 12.07, 10.054], [0.0, 14.752, 10.054], [2.065, 16.093, 9.263], [2.065, 18.775, 9.263], [2.065, 21.457, 9.263], [2.065, 2.682, 9.263], [2.065, 5.364, 9.263], [2.065, 8.046, 9.263], [2.065, 10.729, 9.263], [2.065, 13.411, 9.263], [0.0, 16.093, 7.712], [0.0, 18.775, 7.712], [0.0, 21.457, 7.712], [0.0, 2.682, 7.712], [0.0, 5.364, 7.712], [0.0, 8.046, 7.712], [0.0, 10.729, 7.712], [0.0, 13.411, 7.712], [2.065, 14.752, 6.97], [2.065, 17.434, 6.97], [2.065, 20.116, 6.97], [2.065, 1.341, 6.97], [2.065, 4.023, 6.97], [2.065, 6.705, 6.97], [2.065, 9.388, 6.97], [2.065, 12.07, 6.97]]}}], "notes_on_the_results": {"notes": ["in the first cell, the atoms of the sheet's lowest plane lie from 1.40 to 2.09 Å over the contact's top plane, and the barriers are means over places that differ by up to 0.94 eV", "in the second cell, the atoms of the sheet's lowest plane lie from 1.46 to 2.10 Å over the contact's top plane, and the barriers are means over places that differ by up to 1.15 eV", "in the slab's own method the sheet's conduction edge lies at −0.06 eV from the Fermi level, so with 0.1 eV of smearing electrons enter that band and hold the Fermi level there; the electron barrier uses HSE06's edge with its spin–orbit shift, which lies at −0.51 eV from that one", "a negative electron barrier means that there is none, and its size is overstated, by up to 0.51 eV, since in the slab's own method, which has no spin–orbit coupling, that band begins to fill so much later", "a bond in the sheet has changed by over 10%, so the barriers only say where the free sheet's edges would lie"]}, "run_times": ["starting structure from the learned potential PET-MAD, 2 runs (94 to 110 atoms): 104 to 137 s each on 16 vCPUs (AMD EPYC).", "r²SCAN+rVV10 relaxation in our DFT code, 2 runs (94 atoms): 2,451 to 5,710 s each on 16 vCPUs (AMD EPYC).", "r²SCAN+rVV10 single point in our DFT code, 2 runs (94 to 110 atoms): 146 to 344 s each on 60 vCPUs (AMD EPYC).", "r²SCAN+rVV10 single points on the whole and its two parts in our DFT code (94 atoms): 533 s on 16 vCPUs (AMD EPYC).", "r²SCAN+rVV10 relaxation in our DFT code (110 atoms): 4,358 s on 60 vCPUs (AMD EPYC).", "r²SCAN+rVV10 single points on the whole and its two parts in our DFT code (110 atoms): 510 s on 60 vCPUs (AMD EPYC).", "HSE06 run on the free sheet of Bi₂Se₃ for its spin–orbit shifts, without the coupling, started from r²SCAN, in our DFT code (5 atoms): 58 s on 16 vCPUs (Intel Xeon).", "HSE06 run on the free sheet of Bi₂Se₃ for its spin–orbit shifts, with the coupling, started from r²SCAN, in our DFT code (5 atoms): 725 s on 16 vCPUs (Intel Xeon)."]}